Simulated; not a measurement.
{"formula": "LaPd2Ge3", "space_group": "I4/mmm", "property": "plasma frequency and Fermi velocity", "method": {"name": "r²SCAN", "program": "The DFT code and BoltzTraP2 26.3.1", "known_error": "In our tests on 28 metals, its plasma frequencies missed the measured ones by 13% in the median and were mostly too high, most of all in the magnets Fe and FeSn, at 1.7 and 2.6 times the measured."}, "notes": ["BoltzTraP2 interpolated the bands from 572 irreducible k-points. The sums over the Fermi surface are at 300 K, without spin–orbit coupling. The plasma frequency is Drude's, unscreened. All electrons are taken to have one mean free path λ, which isn't calculated. Correlations that make electrons heavier are left out."], "values": {"plasma_frequency_eV": 4.24, "rms_fermi_velocity_1e5_m_per_s": 5.44, "resistivity_times_mean_free_path_1e-16_ohm_m2": 15.7, "lowest_plasma_frequency_eV": 2.59, "highest_plasma_frequency_eV": 4.86, "resistivity_times_mean_free_path_along_best_axis_1e-16_ohm_m2": 12.1, "resistivity_times_mean_free_path_along_worst_axis_1e-16_ohm_m2": 38.2}, "structure": {"cell": {"a": 4.322, "c": 25.375}, "sites": [["La", "4e", 0, 0, 0.15], ["Pd", "4d", 0, 0.5, 0.25], ["Pd", "4e", 0, 0, 0.4023], ["Ge", "4e", 0, 0, 0.3028], ["Ge", "8g", 0, 0.5, 0.0484]], "relaxed_in": "r²SCAN", "starting_structure": "a calculated one from the Alexandria database"}, "ground_state": {"method": "r²SCAN", "program": "dft", "energy_above_hull_meV_per_atom": 64, "magnetic_order": "none"}, "notes_on_the_results": {"notes": ["The plasma frequency is 4.86 eV in the ab plane and 2.59 along c, with a root mean square of 4.24. On their own k-mesh, these sums have 0.46 states per eV and atom at the Fermi level.", "The resistivity times λ is 12.1 × 10⁻¹⁶ Ω m² in the ab plane and 38.2 along c, with a harmonic mean of 15.7."]}, "run_times": {"this_property": ["r²SCAN single point with band energies (12 atoms, 243 k-points, bands at 45 k-points): 24 s on 4 vCPUs (Intel Xeon).", "r²SCAN single point with band energies, 6 runs (12 atoms, 243 k-points): from 8 s (bands at 108 k-points) to 49 s (bands at 320 k-points) on 16 vCPUs, summing to 1.9 min.", "BoltzTraP2, band interpolation and Boltzmann transport, 4 runs (12 atoms, 7 bands): from 4 s (45 irreducible k-points) to 6 s (572 irreducible k-points) on 4 vCPUs (Intel Xeon), summing to 19 s.", "Together these used 33 vCPU-minutes."]}}